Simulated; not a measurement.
{"formula": "RbNa2SmI6", "space_group": "R3", "property": "relaxed structure and formation energy", "method": {"name": "r²SCAN+rVV10", "program": "our DFT code"}, "notes": ["A learned potential took the relaxation's first steps, and DFT finished it. No distortion of lower symmetry was looked for, except any that an order of spins or orbitals brings, so the crystal may be unstable against one.", "The values with spin–orbit coupling rest on a further run, with no atom moved. All the others leave it out. In our tests on six compounds, our DFT code and VASP differed by 0.01 eV per atom on average in the coupling's effect on the formation energy.", "The hull is built from a list of measured and predicted phases of these elements, in the same method. Most of those were relaxed by a learned potential and then loosely by DFT, which in a few left the potential's cell as it was.", "A label such as Na1 counts that element's sites, in the structure's order.", "The formation energy is relative to bcc Rb, bcc Na, rhombohedral Sm and solid I₂.", "Our list of phases has no other structure of this formula, so none was compared.", "Sm is calculated as trivalent, with its 4f electrons held in the core, so their moment and levels are left out. Its PAW file is pslibrary's, regenerated with an added f projector that was set by agreement with VASP.", "Holding 4f in the core leaves false steps in formation energy from one lanthanide to the next. The energy above the hull mostly cancels these steps. A frozen 4f shell overstates the lanthanides' contraction. In our r²SCAN tests against measured cells, insulators' volumes were typically 2% too large with Pr or Nd and 1 to 2% too small with Dy to Tm, against 0.5% too large with Y, La or Lu. Sm's empty 4f level may really lie below the conduction band, and narrow the gap.", "The gap in r²SCAN+rVV10 is usually too narrow, unless a real 4f level lies inside it.", "With spin–orbit coupling a gap in r²SCAN+rVV10 is usually too narrow, so it needn't be nearer the real one than the gap without.", "Its values with spin–orbit coupling are our DFT code's without it, plus the changes that VASP finds in r²SCAN, since our DFT code can't add it with our PAW files that hold 4f electrons in the core."], "values": {"formation_energy_eV_per_atom": -1.558, "energy_above_hull_meV_per_atom": 45, "band_gap_eV": 3.79, "gap_is_direct": false, "least_direct_gap_eV": 3.81, "density_g_per_cm3": 4.13, "volume_Å3_per_atom": 41.95, "magnetic_order_without_4f_moments": "none", "formation_energy_with_spin_orbit_eV_per_atom": -1.539, "band_gap_with_spin_orbit_eV": 3.43, "least_direct_gap_with_spin_orbit_eV": 3.48, "dimensions_of_bonding": 3, "is_polar": true, "nearest_neighbours_Å": {"Sm–I": 3.09, "Na–I": 3.13, "Rb–I": 3.51}, "neighbours": {"Rb": "6 I (3 at 3.51 and 3 at 3.71 Å) [RbI₆ octahedron, angles 79 to 108°]", "Na1": "6 I (3 at 3.13 and 3 at 3.23 Å) [NaI₆ octahedron, angles 81 to 97°]", "Na2": "6 I (3 at 3.18 and 3 at 3.25 Å) [NaI₆ octahedron, angles 79 to 98°]", "Sm": "6 I at 3.09 Å [SmI₆ octahedron, angles 84 to 97°]", "I1": "1 Sm at 3.09 Å, 2 Na at 3.18 and 3.23 Å and 1 Rb at 3.71 Å", "I2": "1 Sm at 3.09 Å, 2 Na at 3.13 and 3.25 Å and 1 Rb at 3.51 Å"}, "lowest_mixture_of_other_formulas": [{"formula": "NaI", "space_group": "Fm-3m", "share_of_atoms": 0.4, "formation_energy_eV_per_atom": -1.472, "structure_is_from": "the Materials Project"}, {"formula": "Rb2SmI5", "space_group": "Pnma", "share_of_atoms": 0.4, "formation_energy_eV_per_atom": -1.716, "structure_is_by_analogy": true}, {"formula": "SmI3", "space_group": "Cmcm", "share_of_atoms": 0.2, "formation_energy_eV_per_atom": -1.639, "structure_is_by_analogy": true}], "energy_above_that_mixture_meV_per_atom": 45}, "structure": {"cell": {"a": 8.094, "c": 22.183}, "sites": [["Rb", "3a", 0, 0, 0], ["Na", "3a", 0, 0, 0.1926], ["Na", "3a", 0, 0, 0.7086], ["Sm", "3a", 0, 0, 0.521], ["I", "9b", 0.01, 0.3404, 0.1141], ["I", "9b", 0.0758, 0.7323, 0.2759]], "relaxed_in": "r²SCAN+rVV10", "before_relaxation": {"source": "a calculated one from the Alexandria database", "space_group": "R3", "cell": {"a": 8.278, "c": 22.811}, "sites": [["Rb", "3a", 0, 0, 0], ["Na", "3a", 0, 0, 0.1937], ["Na", "3a", 0, 0, 0.7086], ["Sm", "3a", 0, 0, 0.5188], ["I", "9b", 0.0149, 0.3438, 0.1142], ["I", "9b", 0.0773, 0.7258, 0.2729]]}}, "notes_on_the_results": {"notes": ["Through its 6 I, Na1 shares edges with 3 Sm, and corners with 6 Na (Na–I–Na 127 to 151°). Through its 6 I, Na2 shares a face with 1 Sm, and corners with 6 Na (Na–I–Na 127 to 151°) and 3 Sm. Through its 6 I, Sm shares a face with 1 Na, edges with 3 Na, and corners with 3 Na. That count leaves out Rb.", "No moments survive from a start with parallel spins.", "The band gap is indirect, from Γ to a point near k = (0.41, −0.07, 0.26). The least direct gap lies at Γ. Here k is in the reciprocal axes of the conventional cell.", "In VASP's r²SCAN, the gap with spin–orbit coupling is 3.46 eV, against 3.81 eV without it. Its band edges weren't searched for again with spin–orbit coupling, so its gap with that may be too wide."], "on_the_method": {"known_error": "On compounds with a large volume per atom in our tests, it missed measured formation enthalpies by 0.06 eV per atom and volumes by 1.7% on average. Its competing phases and elements may have used any of our builds. Put on one zero, their energies agreed within 0.13 meV per atom in nine of ten, but about one magnetic run in fifty ended in another state."}}, "run_times": {"relaxation_and_ground_state": ["The learned potential PET-OMat, first guess at the structure, which DFT may not use (10 atoms): 10 s on 4 vCPUs (AMD EPYC).", "Our DFT code, r²SCAN+rVV10 single point (10 atoms, 25 k-points, spin-polarised): 26 s on 4 vCPUs (Intel Xeon).", "Our DFT code, r²SCAN+rVV10 relaxation, 2 runs (10 atoms): 13 s (100 k-points, 2 steps) and 19 s (25 k-points, 7 steps) on 16 vCPUs (Intel Xeon).", "Our DFT code, r²SCAN+rVV10 single point with band energies, 3 runs (10 atoms, 25 k-points): from 7 s (bands at 45 k-points) to 20 s (bands at 51 k-points) on 16 vCPUs, summing to 43 s."]}}